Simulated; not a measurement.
{"formula": "(VO)2(SeO3)3", "space_group": "P2_1/c", "property": "effective masses", "method": {"name": "r²SCAN without spin–orbit coupling or phonons, as the bare bands' conductivity masses, averaged over each edge's carriers at 300 K", "program": "The DFT code and BoltzTraP2 26.3.1"}, "notes": ["A carrier's mass is the harmonic mean over directions.", "The distance to the next band is the least at one k-point, among the states within 0.1 eV of the edge.", "Values are capped at 50 mₑ. A heavier mass is only rough, and the interpolation's noise can make it far too light.", "Coordinates of k are in the reciprocal axes of the conventional cell.", "The remaining notes are on the crystal's structure and ground state.", "In our tests on thirteen oxides of pentavalent V, the gap in r²SCAN was from 13% narrower than the measured one to 30% wider, and more often wider."], "caution": "Some of these results are doubtful; see the notes after them.", "structure": {"cell": {"a": 15.101, "b": 6.348, "c": 9.246, "beta": 93.2}, "sites": [["V", "4e", 0.0867, 0.0176, 0.3583], ["V", "4e", 0.3406, 0.5516, 0.6494], ["Se", "4e", 0.1167, 0.5093, 0.2857], ["Se", "4e", 0.2995, 0.1356, 0.4634], ["Se", "4e", 0.447, 0.645, 0.3646], ["O", "4e", 0.0394, 0.5103, 0.1387], ["O", "4e", 0.0755, 0.1841, 0.8905], ["O", "4e", 0.0847, 0.7173, 0.3859], ["O", "4e", 0.109, 0.0274, 0.1962], ["O", "4e", 0.1955, 0.0256, 0.4661], ["O", "4e", 0.2742, 0.1078, 0.0057], ["O", "4e", 0.2739, 0.7224, 0.7031], ["O", "4e", 0.3113, 0.1767, 0.283], ["O", "4e", 0.385, 0.727, 0.5065], ["O", "4e", 0.4387, 0.6121, 0.7766], ["O", "4e", 0.449, 0.1678, 0.0663]], "relaxed_in": "r²SCAN", "starting_structure": "a calculated one from the Materials Project"}, "values": {"electron_mass_mₑ": 11, "electron_masses_by_direction_mₑ": {"along b": 5.1, "at 14° from the normal to the ab plane": 16, "at 14° from a": "over 50"}, "electron_density_of_states_mass_mₑ": 12, "effective_density_of_conduction_states_at_300_K_per_cm3": 1e+21, "conduction_bottom_at": "zone-boundary point k = (0.5, 0, 0)", "distance_to_the_next_conduction_band_eV": 0.0, "hole_mass_mₑ": 8.1, "hole_masses_by_direction_mₑ": {"along b": 4.3, "at 2° from c": 10, "at 2° from the normal to the bc plane": 25}, "hole_density_of_states_mass_mₑ": 8.1, "effective_density_of_valence_states_at_300_K_per_cm3": 5.8e+20, "valence_top_at": "near k = (0.49, 0.4, −0.04)", "distance_to_the_next_valence_band_eV": 0.0}, "ground_state": {"method": "r²SCAN", "program": "dft", "energy_above_hull_meV_per_atom": 0, "magnetic_order": "none"}, "notes_on_the_results": {"notes": ["Electrons, whose edge lies at the zone-boundary point k = (0.5, 0, 0): 5.10 mₑ along b, 16.4 at 14° from the normal to the ab plane and 62 at 14° from a, with a harmonic mean of 11.0. Their density-of-states mass, with all bands and valleys, is 12.0 mₑ. At the edge's own wavevector, the next band lies 0.09 eV higher. Among the states within 0.1 eV of the edge, that vertical distance falls to zero."], "on_the_method": {"known_error": "We have no test on bands as narrow as its electrons' and holes', whose masses depend strongly on the functional, and whose real carriers often hop as small polarons."}}, "run_times": {"this_property": ["r²SCAN single point with band energies, 6 runs (64 atoms, 12 k-points): from 13 s (bands at 1 k-point) to 4.9 min (bands at 320 k-points) on 16 vCPUs (AMD EPYC), summing to 13 min.", "BoltzTraP2, band interpolation and Boltzmann transport (64 atoms, 20 bands, 284 irreducible k-points): 6 s on 4 vCPUs (AMD EPYC).", "Together these used 3.6 vCPU-hours."]}}